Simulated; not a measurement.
{"material": "RuO₂ on GaN(0001)", "family": "contacts to nitride semiconductors", "design": {"semiconductor": "GaN", "face": "(0001)", "contact": "RuO2"}, "name": "RuO₂ on GaN(0001)", "semiconductor": "GaN", "semiconductor_face": "(0001)", "contact": "RuO2", "contact_structure": "rutile type", "contact_space_group": "P4_2/mnm", "spin": "none, so any magnetic order is left out", "terminating_element": null, "segregated_element": null, "method": "Periodic cells of alternating semiconductor and contact, each with two interfaces and its own orientation of the contact, which takes the strain. The learned potential PET-MAD chose each cell's endings and arrangement. Our DFT code then relaxed all but the semiconductor's middle in r²SCAN (PAW, 480 eV). A barrier joins r²SCAN's Fermi level to the bulk's HSE06 band edges through the electrostatic potential in that middle, with spin–orbit coupling in the valence edge. It is the named face's, and the interface energy is the mean of that face's and the opposite one's. The interface energy is against the bulk semiconductor and the strained contact, whose strain energy is the learned potential's, at the chemical potentials given, which are in the middle of any range that is left free, and against the pure element for any added atoms. That with no reservoir has each cell at the potentials that favour it least, of those that the two crystals allow. A relaxation has settled once its forces are under 0.12 eV/Å and the next step promises under 0.03 eV, or once they are under 0.35 eV/Å and two steps have gained under 0.03 eV.", "check_against_measurements": {"summary": "This method failed its comparison with measurements on such contacts. Against published electron barriers of 13 contacts on GaN and AlN, it was 1.16 eV off (root mean square), though studies of n-type and p-type layers differ by more than that among themselves. Within one study, the difference between two contacts was 1.00 eV off, which is worse than the 0.42 eV of predicting none. AlGaN₂, BN, most compounds and interface energies are unchecked. That comparison came before the search was made to favour stoichiometric faces, and a rerun of most of its cases was still worse than predicting none. The calculated gaps of GaN and AlN are 3.15 and 5.61 eV, against a measured 3.43 (Liu et al., MRS Proceedings) and 6.02 (Physical Review B 82, 075208, 2010). So these values are this method's, and aren't known to be a real contact's.", "properties": {}}, "notes": ["on this polar face the barrier is rough, as the potential's slope in the semiconductor's middle is followed in a straight line to the face", "every interface is clean and at 0 K; the search lets the outer 3 to 4 Å of each crystal mix, which for a reactive metal can take up most or all of the contact, as that may be only 11 Å thick", "the search is short and can miss the lowest arrangement, and the barriers have no image lowering or band bending", "the k-mesh is shifted to leave out the zone's centre, so states at a band's very edge aren't sampled; a negative barrier means that the Fermi level lies in the band, and its size is rough", "VASP supplied the band edges' small steps from the k-mesh to the true extrema, and the spin–orbit shift", "in choosing the cells, any more or less N than a stoichiometric face has was priced at whichever end of the semiconductor's range of chemical potentials favours it least", "the search could add or remove outer atoms, so the element that meets the contact needn't be the one that usually ends this face"], "caution": "Some of these results are doubtful; see the notes after them.", "electron_barrier_eV": 0.99, "hole_barrier_eV": 2.16, "hse06_band_gap_eV": 3.15, "interface_energy_J_per_m2": -1.22, "interface_energy_with_no_reservoir_J_per_m2": 0.86, "values_are": "means over the cells", "cells_without_a_result": 0, "barrier_standard_error_eV": 1.3, "barrier_standard_error_is": "from these cells' scatter", "chemical_potentials_against_the_elements_eV": {"Ga": -0.65, "N": -0.65, "Ru": -1.77, "O": -0.89}, "cells": [{"contact_face": "(101)", "contact_strains_percent": [1.3, -5.1], "area_angstrom2": 70.4, "formula": "Ga71N63O62Ru24", "electron_barrier_eV": 2.3, "hole_barrier_eV": 0.85, "interface_energy_J_per_m2": -1.11, "rough_electron_barrier_at_the_opposite_face_eV": 1.56, "k_mesh": [6, 2, 1], "largest_force_eV_per_angstrom": 0.1, "relaxation_settled": true, "thickest_mixed_layer_angstrom": 1.1, "contact_atoms": 86, "contact_atoms_over_3.6_angstrom_from_the_semiconductors": 46, "structure_from_the_learned_potential": {"lattice_angstrom": [[0.0, 5.523, 0.0], [-12.754, 0.0, 0.0], [-4.931, -2.382, 34.254]], "species": ["O", "O", "O", "O", "O", "O", "Ru", "Ru", "Ru", "Ru", "Ru", "Ru", "O", "O", "O", "O", "O", "O", "O", "O", "O", "O", "O", "O", "Ga", "Ga", "Ga", "Ga", "Ga", "Ga", "Ga", "O", "N", "N", "N", "N", "N", "N", "N", "N", "Ga", "Ga", "Ga", "Ga", "Ga", "Ga", "Ga", "Ga", "N", "N", "N", "N", "N", "N", "N", "N", "Ga", "Ga", "Ga", "Ga", "Ga", "Ga", "Ga", "Ga", "N", "N", "N", "N", "N", "N", "N", "N", "Ga", "Ga", "Ga", "Ga", "Ga", "Ga", "Ga", "Ga", "N", "N", "N", "N", "N", "N", "N", "N", "Ga", "Ga", "Ga", "Ga", "Ga", "Ga", "Ga", "Ga", "N", "N", "N", "N", "N", "N", "N", "N", "Ga", "Ga", "Ga", "Ga", "Ga", "Ga", "Ga", "Ga", "N", "N", "N", "N", "N", "N", "N", "N", "Ga", "Ga", "Ga", "Ga", "Ga", "Ga", "Ga", "Ga", "N", "N", "N", "N", "N", "N", "N", "N", "Ga", "Ga", "Ga", "Ga", "Ga", "Ga", "Ga", "Ga", "O", "N", "N", "N", "N", "N", "N", "N", "Ga", "Ga", "Ga", "Ga", "Ga", "Ga", "Ga", "Ga", "O", "O", "O", "O", "O", "O", "O", "O", "O", "O", "O", "O", "Ru", "Ru", "Ru", "Ru", "Ru", "Ru", "O", "O", "O", "O", "O", "O", "O", "O", "O", "O", "O", "O", "Ru", "Ru", "Ru", "Ru", "Ru", "Ru", "O", "O", "O", "O", "O", "O", "O", "O", "O", "O", "O", "O", "Ru", "Ru", "Ru", "Ru", "Ru", "Ru", "O", "O", "O", "O", "O", "O"], "cartesian_positions_angstrom": [[-6.275, 4.112, -13.623], [-5.888, 1.352, -13.607], [-1.661, 1.384, -13.503], [-10.223, 1.393, -13.611], [-2.02, 4.098, -13.482], [-10.562, 4.157, -13.465], [-7.175, 0.164, -12.819], [-5.015, 2.909, -12.779], [-2.954, 0.161, -12.735], [-9.279, 2.897, -12.755], [-11.407, 0.266, -12.653], [-0.792, 2.855, -12.609], [-4.282, 4.52, -12.013], [-3.824, 1.676, -12.018], [-12.335, 1.669, -11.928], [-8.235, 4.337, -11.969], [-8.086, 1.61, -12.13], [-12.612, 4.629, -11.16], [-10.372, 3.014, -10.904], [-1.822, 2.96, -10.809], [-6.439, 5.597, -10.587], [-5.183, 2.849, -10.536], [-9.826, 0.124, -10.487], [-2.726, 0.127, -10.577], [-3.173, 1.917, -10.184], [-4.772, 4.66, -10.18], [-6.453, 1.78, -9.823], [-8.126, 4.569, -10.098], [-11.167, 4.406, -10.01], [-1.365, 4.559, -10.025], [-9.647, 1.804, -9.794], [-7.997, 2.695, -9.886], [-3.195, 1.884, -8.236], [-4.75, 4.644, -8.228], [-11.18, 4.544, -8.112], [-1.537, 4.594, -8.134], [-7.993, 4.678, -8.123], [-6.33, 1.826, -7.942], [0.009, 1.819, -8.085], [-9.638, 1.823, -7.92], [-7.99, 2.788, -7.469], [-3.148, 0.032, -7.548], [-4.731, 2.795, -7.474], [-1.535, 2.727, -7.522], [-12.737, 0.05, -7.461], [-6.364, -0.019, -7.428], [-9.6, 5.492, -7.399], [-11.262, 2.724, -7.38], [-9.57, -0.016, -5.474], [-11.169, 2.768, -5.448], [-6.365, -0.019, -5.496], [-7.968, 2.768, -5.506], [-3.183, 0.013, -5.579], [-4.762, 2.781, -5.527], [0.002, -0.011, -5.502], [-1.61, 2.763, -5.54], [-11.172, 4.6, -4.844], [-0.018, 1.837, -4.872], [-7.969, 4.594, -4.852], [-9.567, 1.845, -4.866], [-4.757, 4.611, -4.867], [-6.368, 1.848, -4.884], [-1.595, 4.596, -4.888], [-3.177, 1.844, -4.879], [-11.16, 4.602, -2.917], [0.0, 1.841, -2.917], [-7.971, 4.602, -2.917], [-9.565, 1.841, -2.917], [-4.783, 4.602, -2.917], [-6.377, 1.841, -2.917], [-1.594, 4.602, -2.917], [-3.188, 1.841, -2.917], [-9.565, 0.0, -2.277], [-11.16, 2.761, -2.277], [-6.377, 0.0, -2.277], [-7.971, 2.761, -2.277], [-3.188, 0.0, -2.277], [-4.783, 2.761, -2.277], [0.0, 0.0, -2.277], [-1.594, 2.761, -2.277], [-9.565, 0.0, -0.32], [-11.16, 2.761, -0.32], [-6.377, 0.0, -0.32], [-7.971, 2.761, -0.32], [-3.188, 0.0, -0.32], [-4.783, 2.761, -0.32], [0.0, 0.0, -0.32], [-1.594, 2.761, -0.32], [-11.16, 4.602, 0.32], [0.0, 1.841, 0.32], [-7.971, 4.602, 0.32], [-9.565, 1.841, 0.32], [-4.783, 4.602, 0.32], [-6.377, 1.841, 0.32], [-1.594, 4.602, 0.32], [-3.188, 1.841, 0.32], [-11.16, 4.602, 2.277], [0.0, 1.841, 2.277], [-7.971, 4.602, 2.277], [-9.565, 1.841, 2.277], [-4.783, 4.602, 2.277], [-6.377, 1.841, 2.277], [-1.594, 4.602, 2.277], [-3.188, 1.841, 2.277], [-9.565, 0.0, 2.917], [-11.16, 2.761, 2.917], [-6.377, 0.0, 2.917], [-7.971, 2.761, 2.917], [-3.188, 0.0, 2.917], [-4.783, 2.761, 2.917], [0.0, 0.0, 2.917], [-1.594, 2.761, 2.917], [-9.566, -0.004, 4.863], [-11.165, 2.75, 4.859], [-6.372, -0.004, 4.863], [-7.971, 2.757, 4.866], [-3.193, 0.004, 4.865], [-4.778, 2.77, 4.87], [-0.007, 0.004, 4.872], [-1.596, 2.763, 4.866], [-11.162, 4.589, 5.486], [-0.009, 1.85, 5.528], [-7.965, 4.602, 5.507], [-9.569, 1.839, 5.509], [-4.778, 4.611, 5.539], [-6.367, 1.837, 5.502], [-1.608, 4.602, 5.513], [-3.188, 1.841, 5.525], [-11.171, 4.564, 7.42], [-6.358, 1.83, 7.437], [-1.607, 4.606, 7.455], [-3.187, 1.845, 7.464], [-7.974, 4.598, 7.45], [-9.572, 1.833, 7.455], [-0.016, 1.853, 7.489], [-4.775, 4.629, 7.494], [-12.75, 5.509, 8.021], [-9.599, 5.497, 8.062], [-7.943, 2.742, 8.069], [-4.778, 2.772, 8.115], [-6.393, 0.008, 8.137], [-11.161, 2.747, 8.141], [-1.63, 2.786, 8.168], [-3.162, 0.023, 8.172], [-12.678, 5.435, 9.883], [-9.674, 5.48, 9.98], [-7.906, 2.722, 9.987], [-4.792, 2.823, 10.027], [-1.695, 2.855, 10.091], [-6.468, 0.007, 10.103], [-11.121, 2.726, 10.116], [-3.111, 0.063, 10.129], [-8.082, 4.574, 10.618], [-9.483, 1.812, 10.62], [-4.778, 4.728, 10.711], [-6.312, 1.873, 10.821], [-3.267, 1.892, 10.847], [-11.196, 4.587, 10.838], [-0.075, 2.117, 10.837], [-1.511, 4.724, 10.951], [-0.091, 3.731, 11.932], [-0.635, 0.814, 12.007], [-4.842, 0.95, 12.015], [-8.852, 3.772, 12.168], [-8.865, 1.01, 12.216], [-4.761, 3.785, 12.343], [-10.941, 4.991, 12.804], [-6.805, 2.252, 12.814], [-2.715, 2.181, 12.822], [-2.374, 4.895, 12.889], [-11.132, 2.207, 13.091], [-6.69, 5.016, 13.13], [-7.817, 3.686, 13.696], [-9.953, 0.921, 13.689], [-1.525, 0.92, 13.687], [-3.603, 3.685, 13.706], [-5.718, 0.929, 13.715], [-12.055, 3.676, 13.719], [-0.62, 2.474, 14.536], [-0.238, 5.229, 14.547], [-4.462, 5.228, 14.601], [-8.993, 2.418, 14.599], [-4.794, 2.42, 14.633], [-8.793, 5.176, 14.621], [-6.946, 3.811, 15.522], [-11.206, 3.808, 15.498], [-2.721, 3.841, 15.497], [-6.585, 1.07, 15.516], [-10.826, 1.047, 15.506], [-2.366, 1.069, 15.486], [-7.827, 5.37, 16.338], [-12.098, 5.369, 16.31], [-3.599, 5.391, 16.353], [-9.937, 2.599, 16.325], [-1.482, 2.613, 16.316], [-5.701, 2.612, 16.375], [-8.682, 1.407, 17.179], [-0.219, 1.402, 17.133], [-4.468, 1.405, 17.221], [-9.075, 4.16, 17.155], [-0.609, 4.168, 17.148], [-4.824, 4.164, 17.214], [-6.948, 0.008, 18.113], [-11.238, -0.005, 18.077], [-2.741, 0.035, 18.114], [-6.544, 2.776, 18.146], [-10.816, 2.759, 18.079], [-2.349, 2.767, 18.11], [-7.806, 1.575, 18.951], [-12.094, 1.566, 18.896], [-3.601, 1.587, 19.007], [-9.952, 4.329, 18.902], [-1.489, 4.341, 18.909], [-5.696, 4.355, 18.994], [-8.635, 3.169, 19.722], [-0.197, 3.141, 19.712], [-4.484, 3.132, 19.877], [-9.13, 0.396, 19.72], [-0.63, 0.394, 19.732], [-4.847, 0.385, 19.857]]}, "structure_relaxed_in_r2scan": {"lattice_angstrom": [[0.0, 5.523, 0.0], [-12.754, 0.0, 0.0], [-4.926, -2.365, 34.295]], "species": ["O", "O", "O", "O", "O", "O", "Ru", "Ru", "Ru", "Ru", "Ru", "Ru", "O", "O", "O", "O", "O", "O", "O", "O", "O", "O", "O", "O", "Ga", "Ga", "Ga", "Ga", "Ga", "Ga", "Ga", "O", "N", "N", "N", "N", "N", "N", "N", "N", "Ga", "Ga", "Ga", "Ga", "Ga", "Ga", "Ga", "Ga", "N", "N", "N", "N", "N", "N", "N", "N", "Ga", "Ga", "Ga", "Ga", "Ga", "Ga", "Ga", "Ga", "N", "N", "N", "N", "N", "N", "N", "N", "Ga", "Ga", "Ga", "Ga", "Ga", "Ga", "Ga", "Ga", "N", "N", "N", "N", "N", "N", "N", "N", "Ga", "Ga", "Ga", "Ga", "Ga", "Ga", "Ga", "Ga", "N", "N", "N", "N", "N", "N", "N", "N", "Ga", "Ga", "Ga", "Ga", "Ga", "Ga", "Ga", "Ga", "N", "N", "N", "N", "N", "N", "N", "N", "Ga", "Ga", "Ga", "Ga", "Ga", "Ga", "Ga", "Ga", "N", "N", "N", "N", "N", "N", "N", "N", "Ga", "Ga", "Ga", "Ga", "Ga", "Ga", "Ga", "Ga", "O", "N", "N", "N", "N", "N", "N", "N", "Ga", "Ga", "Ga", "Ga", "Ga", "Ga", "Ga", "Ga", "O", "O", "O", "O", "O", "O", "O", "O", "O", "O", "O", "O", "Ru", "Ru", "Ru", "Ru", "Ru", "Ru", "O", "O", "O", "O", "O", "O", "O", "O", "O", "O", "O", "O", "Ru", "Ru", "Ru", "Ru", "Ru", "Ru", "O", "O", "O", "O", "O", "O", "O", "O", "O", "O", "O", "O", "Ru", "Ru", "Ru", "Ru", "Ru", "Ru", "O", "O", "O", "O", "O", "O"], "cartesian_positions_angstrom": [[-6.275, 4.125, -13.65], [-5.914, 1.355, -13.657], [-1.687, 1.378, -13.523], [-10.234, 1.411, -13.65], [-2.006, 4.1, -13.538], [-10.577, 4.157, -13.503], [-7.185, 0.157, -12.85], [-5.031, 2.898, -12.832], [-2.984, 0.148, -12.747], [-9.29, 2.903, -12.767], [-11.397, 0.258, -12.698], [-0.835, 2.86, -12.616], [-4.266, 4.476, -12.044], [-3.827, 1.675, -12.068], [-12.336, 1.683, -12.039], [-8.262, 4.354, -11.991], [-8.104, 1.619, -12.204], [-12.629, 4.634, -11.149], [-10.383, 3.013, -10.898], [-1.85, 2.967, -10.82], [-6.424, 5.594, -10.603], [-5.112, 2.819, -10.474], [-9.806, 0.127, -10.467], [-2.793, 0.116, -10.549], [-3.212, 1.927, -10.189], [-4.754, 4.657, -10.184], [-6.434, 1.77, -9.809], [-8.121, 4.566, -10.108], [-11.167, 4.419, -10.014], [-1.386, 4.567, -10.027], [-9.623, 1.814, -9.803], [-7.969, 2.686, -9.955], [-3.194, 1.884, -8.224], [-4.754, 4.645, -8.215], [-11.181, 4.549, -8.11], [-1.541, 4.596, -8.133], [-7.989, 4.663, -8.126], [-6.338, 1.824, -7.931], [0.009, 1.82, -8.088], [-9.623, 1.832, -7.929], [-7.986, 2.787, -7.453], [-3.151, 0.035, -7.543], [-4.731, 2.796, -7.47], [-1.538, 2.726, -7.526], [-12.739, 0.049, -7.464], [-6.362, -0.026, -7.424], [-9.597, 5.494, -7.41], [-11.259, 2.724, -7.39], [-9.57, -0.016, -5.481], [-11.168, 2.765, -5.452], [-6.366, -0.019, -5.492], [-7.969, 2.767, -5.499], [-3.182, 0.013, -5.571], [-4.762, 2.78, -5.523], [0.002, -0.01, -5.501], [-1.607, 2.764, -5.538], [-11.172, 4.598, -4.845], [-0.018, 1.837, -4.871], [-7.971, 4.596, -4.85], [-9.569, 1.843, -4.865], [-4.758, 4.61, -4.866], [-6.366, 1.848, -4.882], [-1.594, 4.597, -4.886], [-3.176, 1.846, -4.877], [-11.16, 4.602, -2.917], [0.0, 1.841, -2.917], [-7.971, 4.602, -2.917], [-9.565, 1.841, -2.917], [-4.783, 4.602, -2.917], [-6.377, 1.841, -2.917], [-1.594, 4.602, -2.917], [-3.188, 1.841, -2.917], [-9.565, 0.0, -2.277], [-11.16, 2.761, -2.277], [-6.377, 0.0, -2.277], [-7.971, 2.761, -2.277], [-3.188, 0.0, -2.277], [-4.783, 2.761, -2.277], [0.0, 0.0, -2.277], [-1.594, 2.761, -2.277], [-9.565, 0.0, -0.32], [-11.16, 2.761, -0.32], [-6.377, 0.0, -0.32], [-7.971, 2.761, -0.32], [-3.188, 0.0, -0.32], [-4.783, 2.761, -0.32], [0.0, 0.0, -0.32], [-1.594, 2.761, -0.32], [-11.16, 4.602, 0.32], [0.0, 1.841, 0.32], [-7.971, 4.602, 0.32], [-9.565, 1.841, 0.32], [-4.783, 4.602, 0.32], [-6.377, 1.841, 0.32], [-1.594, 4.602, 0.32], [-3.188, 1.841, 0.32], [-11.16, 4.602, 2.277], [0.0, 1.841, 2.277], [-7.971, 4.602, 2.277], [-9.565, 1.841, 2.277], [-4.783, 4.602, 2.277], [-6.377, 1.841, 2.277], [-1.594, 4.602, 2.277], [-3.188, 1.841, 2.277], [-9.565, 0.0, 2.917], [-11.16, 2.761, 2.917], [-6.377, 0.0, 2.917], [-7.971, 2.761, 2.917], [-3.188, 0.0, 2.917], [-4.783, 2.761, 2.917], [0.0, 0.0, 2.917], [-1.594, 2.761, 2.917], [-9.565, -0.009, 4.862], [-11.165, 2.744, 4.857], [-6.371, -0.008, 4.861], [-7.969, 2.752, 4.864], [-3.19, 0.002, 4.864], [-4.775, 2.767, 4.869], [-0.005, 0.001, 4.871], [-1.594, 2.759, 4.866], [-11.163, 4.582, 5.482], [-0.008, 1.846, 5.527], [-7.964, 4.597, 5.501], [-9.569, 1.835, 5.503], [-4.776, 4.609, 5.531], [-6.364, 1.832, 5.497], [-1.606, 4.597, 5.511], [-3.185, 1.838, 5.522], [-11.17, 4.553, 7.416], [-6.352, 1.82, 7.434], [-1.604, 4.599, 7.455], [-3.182, 1.839, 7.465], [-7.969, 4.588, 7.446], [-9.571, 1.823, 7.45], [-0.015, 1.845, 7.492], [-4.771, 4.623, 7.487], [-12.747, 5.498, 8.015], [-9.599, 5.483, 8.046], [-7.94, 2.728, 8.054], [-4.774, 2.767, 8.099], [-6.388, -0.003, 8.124], [-11.16, 2.736, 8.137], [-1.626, 2.779, 8.167], [-3.157, 0.015, 8.162], [-12.666, 5.41, 9.873], [-9.661, 5.448, 9.964], [-7.901, 2.691, 9.975], [-4.787, 2.819, 10.016], [-1.698, 2.853, 10.098], [-6.457, -0.014, 10.102], [-11.11, 2.701, 10.121], [-3.11, 0.052, 10.125], [-8.073, 4.54, 10.582], [-9.475, 1.772, 10.585], [-4.768, 4.71, 10.676], [-6.302, 1.854, 10.798], [-3.267, 1.88, 10.81], [-11.186, 4.563, 10.829], [-0.076, 2.114, 10.834], [-1.493, 4.73, 10.958], [-0.069, 3.729, 11.937], [-0.652, 0.805, 11.991], [-4.849, 1.025, 12.026], [-8.841, 3.804, 12.169], [-8.85, 1.018, 12.213], [-4.774, 3.822, 12.351], [-10.927, 5.014, 12.811], [-6.819, 2.287, 12.843], [-2.714, 2.179, 12.901], [-2.354, 4.868, 12.895], [-11.114, 2.218, 13.172], [-6.708, 5.054, 13.208], [-7.825, 3.702, 13.712], [-9.938, 0.926, 13.69], [-1.511, 0.911, 13.701], [-3.609, 3.688, 13.698], [-5.718, 0.95, 13.73], [-12.05, 3.678, 13.736], [-0.608, 2.468, 14.555], [-0.258, 5.23, 14.564], [-4.455, 5.225, 14.602], [-8.989, 2.438, 14.605], [-4.788, 2.419, 14.641], [-8.808, 5.206, 14.646], [-6.922, 3.829, 15.532], [-11.207, 3.831, 15.519], [-2.734, 3.871, 15.502], [-6.586, 1.099, 15.539], [-10.851, 1.056, 15.526], [-2.375, 1.08, 15.487], [-7.826, 5.388, 16.349], [-12.105, 5.388, 16.327], [-3.606, 5.408, 16.357], [-9.948, 2.613, 16.328], [-1.49, 2.629, 16.316], [-5.705, 2.634, 16.392], [-8.695, 1.42, 17.195], [-0.234, 1.433, 17.155], [-4.481, 1.422, 17.228], [-9.065, 4.172, 17.168], [-0.615, 4.199, 17.158], [-4.823, 4.183, 17.243], [-6.94, 0.021, 18.119], [-11.233, 0.007, 18.082], [-2.741, 0.054, 18.121], [-6.569, 2.792, 18.141], [-10.831, 2.768, 18.076], [-2.376, 2.787, 18.104], [-7.807, 1.588, 18.96], [-12.105, 1.586, 18.906], [-3.615, 1.608, 19.008], [-9.951, 4.332, 18.911], [-1.503, 4.358, 18.916], [-5.708, 4.365, 19.017], [-8.66, 3.166, 19.744], [-0.223, 3.162, 19.725], [-4.494, 3.161, 19.88], [-9.114, 0.398, 19.73], [-0.629, 0.416, 19.747], [-4.862, 0.408, 19.875]]}}, {"contact_face": "(101)", "contact_strains_percent": [6.8, 1.3], "area_angstrom2": 52.8, "formula": "Ga60N52O50Ru20", "electron_barrier_eV": -0.31, "hole_barrier_eV": 3.46, "interface_energy_J_per_m2": -1.32, "rough_electron_barrier_at_the_opposite_face_eV": 1.59, "k_mesh": [6, 4, 1], "largest_force_eV_per_angstrom": 0.032, "relaxation_settled": true, "thickest_mixed_layer_angstrom": 0.3, "contact_atoms": 70, "contact_atoms_over_3.6_angstrom_from_the_semiconductors": 38, "structure_from_the_learned_potential": {"lattice_angstrom": [[0.0, 5.523, 0.0], [-9.565, 0.0, 0.0], [3.503, 0.146, 38.772]], "species": ["O", "O", "O", "O", "Ru", "Ru", "Ru", "Ru", "O", "O", "O", "O", "O", "O", "O", "O", "Ga", "Ga", "Ga", "O", "Ga", "Ga", "Ga", "O", "N", "N", "N", "N", "N", "N", "Ga", "Ga", "Ga", "Ga", "Ga", "Ga", "N", "N", "N", "N", "N", "N", "Ga", "Ga", "Ga", "Ga", "Ga", "Ga", "N", "N", "N", "N", "N", "N", "Ga", "Ga", "Ga", "Ga", "Ga", "Ga", "N", "N", "N", "N", "N", "N", "Ga", "Ga", "Ga", "Ga", "Ga", "Ga", "N", "N", "N", "N", "N", "N", "Ga", "Ga", "Ga", "Ga", "Ga", "Ga", "N", "N", "N", "N", "N", "N", "Ga", "Ga", "Ga", "Ga", "Ga", "Ga", "N", "N", "N", "N", "N", "N", "Ga", "Ga", "Ga", "Ga", "Ga", "Ga", "N", "N", "N", "N", "N", "N", "Ga", "Ga", "Ga", "Ga", "Ga", "Ga", "N", "N", "N", "N", "Ga", "Ga", "Ga", "Ga", "Ga", "Ga", "O", "O", "O", "O", "O", "O", "O", "O", "Ru", "Ru", "Ru", "Ru", "O", "O", "O", "O", "O", "O", "O", "O", "Ru", "Ru", "Ru", "Ru", "O", "O", "O", "O", "O", "O", "O", "O", "Ru", "Ru", "Ru", "Ru", "O", "O", "O", "O", "O", "O", "O", "O", "Ru", "Ru", "Ru", "Ru", "O", "O", "O", "O"], "cartesian_positions_angstrom": [[-0.558, 2.631, -16.18], [-4.808, 5.204, -16.06], [-5.203, 2.365, -16.023], [-0.089, 5.35, -16.007], [-6.201, 3.914, -15.534], [-8.831, 1.546, -15.454], [-1.497, 4.158, -15.335], [-3.761, 1.288, -15.3], [-7.727, 2.934, -14.799], [-2.506, 2.639, -14.606], [-2.526, 0.038, -14.526], [-5.538, 4.163, -13.661], [-0.858, 4.295, -13.326], [-0.039, 1.748, -13.304], [-4.388, 1.044, -13.27], [-7.898, 4.811, -13.001], [-8.067, 2.934, -12.782], [-1.675, 2.741, -12.727], [-3.115, 5.346, -12.695], [-6.628, 1.816, -12.847], [-6.229, 0.05, -12.622], [-4.956, 2.711, -12.565], [-9.448, 0.072, -12.498], [-3.321, 3.569, -12.555], [-3.122, 0.04, -10.738], [-1.569, 2.718, -10.737], [-8.044, 2.799, -10.74], [-6.306, 5.501, -10.676], [-9.553, 0.029, -10.621], [-4.854, 2.747, -10.612], [-1.579, 4.578, -10.061], [-3.201, 1.865, -10.071], [-6.448, 1.84, -10.068], [-7.93, 4.595, -10.047], [-4.736, 4.594, -10.036], [-0.002, 1.875, -10.011], [-1.589, 4.593, -8.114], [-3.186, 1.841, -8.114], [-6.402, 1.839, -8.102], [-7.958, 4.602, -8.098], [-4.761, 4.609, -8.093], [-0.003, 1.847, -8.075], [-4.791, 2.756, -7.48], [-9.558, 5.519, -7.467], [-6.367, 0.005, -7.463], [-3.174, 0.006, -7.46], [-1.603, 2.761, -7.451], [-7.972, 2.766, -7.444], [-6.372, -0.0, -5.508], [-7.971, 2.763, -5.496], [-3.183, 0.002, -5.508], [-4.784, 2.76, -5.518], [0.002, -0.001, -5.511], [-1.597, 2.762, -5.502], [-7.968, 4.605, -4.87], [-0.001, 1.84, -4.871], [-4.779, 4.6, -4.876], [-6.374, 1.841, -4.872], [-1.591, 4.604, -4.87], [-3.192, 1.842, -4.871], [-7.971, 4.602, -2.917], [0.0, 1.841, -2.917], [-4.783, 4.602, -2.917], [-6.377, 1.841, -2.917], [-1.594, 4.602, -2.917], [-3.188, 1.841, -2.917], [-6.377, 0.0, -2.277], [-7.971, 2.761, -2.277], [-3.188, 0.0, -2.277], [-4.783, 2.761, -2.277], [0.0, 0.0, -2.277], [-1.594, 2.761, -2.277], [-6.377, 0.0, -0.32], [-7.971, 2.761, -0.32], [-3.188, 0.0, -0.32], [-4.783, 2.761, -0.32], [0.0, 0.0, -0.32], [-1.594, 2.761, -0.32], [-7.971, 4.602, 0.32], [0.0, 1.841, 0.32], [-4.783, 4.602, 0.32], [-6.377, 1.841, 0.32], [-1.594, 4.602, 0.32], [-3.188, 1.841, 0.32], [-7.971, 4.602, 2.277], [0.0, 1.841, 2.277], [-4.783, 4.602, 2.277], [-6.377, 1.841, 2.277], [-1.594, 4.602, 2.277], [-3.188, 1.841, 2.277], [-6.377, 0.0, 2.917], [-7.971, 2.761, 2.917], [-3.188, 0.0, 2.917], [-4.783, 2.761, 2.917], [0.0, 0.0, 2.917], [-1.594, 2.761, 2.917], [-6.362, -0.005, 4.878], [-7.966, 2.754, 4.928], [-3.201, 0.007, 4.898], [-4.774, 2.769, 4.897], [-0.008, -0.007, 4.928], [-1.612, 2.756, 4.878], [-7.938, 4.62, 5.441], [-0.035, 1.858, 5.441], [-4.78, 4.603, 5.549], [-6.333, 1.818, 5.481], [-1.64, 4.579, 5.48], [-3.194, 1.841, 5.548], [-1.604, 4.565, 7.474], [-6.372, 1.804, 7.473], [-3.175, 1.869, 7.511], [-4.802, 4.631, 7.512], [-0.017, 1.841, 7.508], [-7.96, 4.603, 7.508], [-7.953, 2.741, 7.728], [-0.024, 5.502, 7.729], [-3.178, 0.019, 8.134], [-4.799, 2.78, 8.134], [-1.599, 2.763, 8.242], [-6.379, 0.002, 8.242], [-3.074, 0.042, 10.022], [-4.906, 2.804, 10.021], [-1.521, 2.79, 10.16], [-6.46, 0.028, 10.16], [-4.754, 4.587, 10.859], [-3.226, 1.826, 10.86], [-5.97, 1.678, 11.067], [-2.007, 4.44, 11.067], [-7.686, 4.966, 11.504], [-0.296, 2.207, 11.504], [-8.318, 3.206, 11.684], [-9.229, 0.447, 11.688], [-3.515, 3.443, 11.961], [-4.466, 0.681, 11.96], [-6.314, 4.494, 12.773], [-1.67, 1.734, 12.77], [-6.581, 1.642, 12.829], [-1.401, 4.402, 12.83], [-7.56, 3.1, 13.691], [-0.424, 0.341, 13.689], [-2.755, 3.188, 13.762], [-5.227, 0.429, 13.762], [-8.667, 4.599, 14.328], [-8.884, 1.836, 14.336], [-3.871, 4.678, 14.366], [-4.11, 1.915, 14.365], [-6.545, 2.93, 15.333], [-1.724, 2.928, 15.374], [-6.256, 0.165, 15.369], [-1.432, 0.17, 15.332], [-7.623, 4.445, 16.003], [-2.817, 4.458, 16.004], [-0.362, 1.687, 16.012], [-5.158, 1.692, 16.006], [-8.537, 0.496, 16.763], [-3.735, 0.519, 16.764], [-9.018, 3.263, 16.767], [-4.224, 3.273, 16.763], [-6.69, 4.572, 17.744], [-1.903, 4.59, 17.767], [-6.074, 1.818, 17.763], [-1.295, 1.814, 17.766], [-7.586, 0.686, 18.489], [-2.803, 0.71, 18.517], [-0.404, 3.457, 18.496], [-5.176, 3.473, 18.492], [-8.505, 2.324, 19.202], [-3.677, 2.356, 19.269], [-9.053, 5.088, 19.222], [-4.306, 5.126, 19.209], [-6.662, 0.888, 20.23], [-1.883, 0.903, 20.262], [-6.115, 3.678, 20.194], [-1.277, 3.661, 20.257], [-7.582, 2.531, 20.912], [-2.754, 2.543, 21.021], [-0.377, 5.285, 20.973], [-5.211, 5.298, 20.961], [-8.467, 4.15, 21.698], [-3.727, 4.188, 21.595], [-9.0, 1.371, 21.694], [-4.274, 1.37, 21.753]]}, "structure_relaxed_in_r2scan": {"lattice_angstrom": [[0.0, 5.523, 0.0], [-9.565, 0.0, 0.0], [3.487, 0.13, 38.688]], "species": ["O", "O", "O", "O", "Ru", "Ru", "Ru", "Ru", "O", "O", "O", "O", "O", "O", "O", "O", "Ga", "Ga", "Ga", "O", "Ga", "Ga", "Ga", "O", "N", "N", "N", "N", "N", "N", "Ga", "Ga", "Ga", "Ga", "Ga", "Ga", "N", "N", "N", "N", "N", "N", "Ga", "Ga", "Ga", "Ga", "Ga", "Ga", "N", "N", "N", "N", "N", "N", "Ga", "Ga", "Ga", "Ga", "Ga", "Ga", "N", "N", "N", "N", "N", "N", "Ga", "Ga", "Ga", "Ga", "Ga", "Ga", "N", "N", "N", "N", "N", "N", "Ga", "Ga", "Ga", "Ga", "Ga", "Ga", "N", "N", "N", "N", "N", "N", "Ga", "Ga", "Ga", "Ga", "Ga", "Ga", "N", "N", "N", "N", "N", "N", "Ga", "Ga", "Ga", "Ga", "Ga", "Ga", "N", "N", "N", "N", "N", "N", "Ga", "Ga", "Ga", "Ga", "Ga", "Ga", "N", "N", "N", "N", "Ga", "Ga", "Ga", "Ga", "Ga", "Ga", "O", "O", "O", "O", "O", "O", "O", "O", "Ru", "Ru", "Ru", "Ru", "O", "O", "O", "O", "O", "O", "O", "O", "Ru", "Ru", "Ru", "Ru", "O", "O", "O", "O", "O", "O", "O", "O", "Ru", "Ru", "Ru", "Ru", "O", "O", "O", "O", "O", "O", "O", "O", "Ru", "Ru", "Ru", "Ru", "O", "O", "O", "O"], "cartesian_positions_angstrom": [[-0.564, 2.598, -16.193], [-4.784, 5.168, -16.067], [-5.198, 2.309, -15.985], [-0.076, 5.291, -16.006], [-6.179, 3.87, -15.542], [-8.842, 1.522, -15.46], [-1.503, 4.134, -15.329], [-3.729, 1.266, -15.299], [-7.742, 2.915, -14.805], [-2.531, 2.646, -14.609], [-2.497, 0.031, -14.516], [-5.516, 4.176, -13.655], [-0.804, 4.234, -13.337], [-0.054, 1.727, -13.284], [-4.382, 1.058, -13.249], [-7.887, 4.822, -12.987], [-8.086, 2.939, -12.818], [-1.68, 2.728, -12.724], [-3.123, 5.35, -12.69], [-6.63, 1.834, -12.812], [-6.223, 0.063, -12.628], [-4.957, 2.722, -12.563], [-9.462, 0.055, -12.508], [-3.316, 3.575, -12.529], [-3.13, 0.042, -10.718], [-1.578, 2.722, -10.718], [-8.054, 2.8, -10.734], [-6.308, 5.501, -10.668], [-9.558, 0.022, -10.618], [-4.858, 2.749, -10.599], [-1.586, 4.579, -10.062], [-3.207, 1.866, -10.07], [-6.458, 1.844, -10.085], [-7.934, 4.594, -10.062], [-4.736, 4.596, -10.036], [-0.01, 1.871, -10.021], [-1.591, 4.593, -8.101], [-3.19, 1.843, -8.098], [-6.406, 1.84, -8.097], [-7.961, 4.604, -8.094], [-4.764, 4.61, -8.081], [-0.006, 1.845, -8.068], [-4.796, 2.755, -7.487], [-9.559, 5.519, -7.473], [-6.371, 0.006, -7.471], [-3.177, 0.005, -7.462], [-1.604, 2.759, -7.456], [-7.976, 2.766, -7.454], [-6.375, -0.0, -5.504], [-7.974, 2.764, -5.494], [-3.184, 0.002, -5.501], [-4.786, 2.76, -5.513], [0.0, -0.002, -5.506], [-1.598, 2.762, -5.497], [-7.969, 4.605, -4.878], [-0.002, 1.84, -4.879], [-4.781, 4.6, -4.884], [-6.377, 1.841, -4.88], [-1.592, 4.604, -4.876], [-3.194, 1.843, -4.879], [-7.971, 4.602, -2.917], [0.0, 1.841, -2.917], [-4.783, 4.602, -2.917], [-6.377, 1.841, -2.917], [-1.594, 4.602, -2.917], [-3.188, 1.841, -2.917], [-6.377, 0.0, -2.277], [-7.971, 2.761, -2.277], [-3.188, 0.0, -2.277], [-4.783, 2.761, -2.277], [0.0, 0.0, -2.277], [-1.594, 2.761, -2.277], [-6.377, 0.0, -0.32], [-7.971, 2.761, -0.32], [-3.188, 0.0, -0.32], [-4.783, 2.761, -0.32], [0.0, 0.0, -0.32], [-1.594, 2.761, -0.32], [-7.971, 4.602, 0.32], [0.0, 1.841, 0.32], [-4.783, 4.602, 0.32], [-6.377, 1.841, 0.32], [-1.594, 4.602, 0.32], [-3.188, 1.841, 0.32], [-7.971, 4.602, 2.277], [0.0, 1.841, 2.277], [-4.783, 4.602, 2.277], [-6.377, 1.841, 2.277], [-1.594, 4.602, 2.277], [-3.188, 1.841, 2.277], [-6.377, 0.0, 2.917], [-7.971, 2.761, 2.917], [-3.188, 0.0, 2.917], [-4.783, 2.761, 2.917], [0.0, 0.0, 2.917], [-1.594, 2.761, 2.917], [-6.37, 0.002, 4.869], [-7.972, 2.762, 4.892], [-3.191, 0.011, 4.885], [-4.78, 2.772, 4.885], [0.001, 0.001, 4.892], [-1.602, 2.763, 4.869], [-7.95, 4.615, 5.48], [-0.022, 1.853, 5.479], [-4.781, 4.614, 5.544], [-6.359, 1.832, 5.497], [-1.612, 4.594, 5.497], [-3.19, 1.853, 5.544], [-1.59, 4.58, 7.457], [-6.381, 1.819, 7.458], [-3.177, 1.879, 7.49], [-4.794, 4.64, 7.49], [-0.02, 1.842, 7.488], [-7.951, 4.603, 7.488], [-7.962, 2.742, 7.93], [-0.01, 5.503, 7.931], [-3.168, 0.027, 8.128], [-4.803, 2.788, 8.128], [-1.596, 2.773, 8.231], [-6.376, 0.012, 8.232], [-3.071, 0.059, 10.0], [-4.9, 2.82, 10.0], [-1.52, 2.812, 10.136], [-6.451, 0.05, 10.137], [-4.786, 4.585, 10.882], [-3.186, 1.824, 10.882], [-5.956, 1.696, 11.062], [-2.016, 4.458, 11.061], [-7.677, 5.008, 11.506], [-0.295, 2.245, 11.503], [-8.32, 3.247, 11.68], [-9.219, 0.485, 11.678], [-3.522, 3.469, 11.923], [-4.449, 0.708, 11.922], [-6.261, 4.488, 12.705], [-1.71, 1.728, 12.704], [-6.603, 1.621, 12.804], [-1.372, 4.387, 12.805], [-7.552, 3.133, 13.67], [-0.422, 0.374, 13.67], [-2.76, 3.199, 13.729], [-5.21, 0.438, 13.728], [-8.625, 4.667, 14.26], [-8.917, 1.906, 14.263], [-3.863, 4.683, 14.325], [-4.107, 1.921, 14.323], [-6.522, 2.861, 15.291], [-1.74, 2.853, 15.333], [-6.232, 0.092, 15.329], [-1.446, 0.101, 15.296], [-7.61, 4.375, 15.92], [-2.818, 4.39, 15.95], [-0.367, 1.617, 15.927], [-5.153, 1.626, 15.948], [-8.518, 0.448, 16.676], [-3.72, 0.472, 16.708], [-9.032, 3.216, 16.682], [-4.233, 3.227, 16.709], [-6.67, 4.502, 17.678], [-1.898, 4.53, 17.708], [-6.079, 1.753, 17.699], [-1.304, 1.748, 17.7], [-7.578, 0.632, 18.401], [-2.797, 0.661, 18.44], [-0.403, 3.412, 18.41], [-5.17, 3.417, 18.423], [-8.512, 2.288, 19.116], [-3.681, 2.32, 19.195], [-9.04, 5.061, 19.126], [-4.284, 5.094, 19.134], [-6.65, 0.816, 20.151], [-1.884, 0.841, 20.188], [-6.126, 3.608, 20.116], [-1.286, 3.6, 20.178], [-7.594, 2.476, 20.829], [-2.758, 2.501, 20.96], [-0.39, 5.238, 20.878], [-5.21, 5.24, 20.888], [-8.498, 4.101, 21.605], [-3.791, 4.116, 21.521], [-8.999, 1.314, 21.61], [-4.273, 1.322, 21.67]]}}], "notes_on_the_results": {"notes": ["at electron barriers under 0.29 eV the Fermi level is inside r²SCAN's own conduction band, whose electrons may hold the barrier up", "a negative interface energy may mean that the two crystals gain by reacting, or may come from where a free chemical potential was put in its range. The barrier is that of the arrangements found, and another search could give a different one", "the search could add or remove atoms at the chemical potentials given, as if from a reservoir, and the interface energy includes what that gained; had the two crystals been their only source, with pure elements left over, the same cells would give 0.86 J/m², or less if those elements reacted in turn"]}, "run_times": ["structure search with the learned potential PET-MAD, 2 runs (182 to 220 atoms): 671 to 927 s each on 16 vCPUs (Intel Xeon).", "r²SCAN relaxation in our DFT code, 2 runs (182 to 220 atoms): 343 to 548 s each on 16 vCPUs (AMD EPYC).", "r²SCAN single point in our DFT code (220 atoms): 1,025 s on 16 vCPUs (AMD EPYC).", "r²SCAN single point in our DFT code (182 atoms): 426 s on 16 vCPUs (AMD EPYC)."]}